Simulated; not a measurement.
{"step": "MoO2(NH)Cl* → MoO2NCl* + H*", "face": "β-Mo₂N(001)", "about": "Part of a network of reactions for the thermal atomic layer deposition of Mo2N on itself. The slab was cut from the crystal at rev-vdW-DF2's lattice (a = 4.244, c = 7.987 Å), and is 10.3 Å thick, with its lowest 67% of atoms held and Mo and N outermost. In rev-vdW-DF2 it had the lowest surface energy of 12 endings with the film's own formula, of 8 low-index faces that aren't polar, each in its smallest cell. In rev-vdW-DF2's tests of this slab with Cl, CO and an adatom, a finer k-mesh than the energies' moved an energy of adsorption by up to 0.03 eV (1.3%), a wider cell (where the site was the same) by 0.01 eV (0.4%), and more held layers by 0.01 eV (0.6%), where the percentages are of those energies' mean size. In rev-vdW-DF2 3.5% of the bulk crystal's phonon modes are imaginary, down to 125i cm⁻¹, so it may distort, though this slab didn't. By that functional's static energies this ending would take up more N wherever the film is stable, so a lone fragment here binds to a face that would probably be partly covered. Vibrations are taken on a rigid slab, so by the reduced mass the stretch of a bond to one of its N, other than H's, can be a quarter or more too low. The film is taken to be this form of the crystal, though it may grow in another, or be amorphous.", "method": "Plane-wave PAW DFT in our DFT code. rev-vdW-DF2 made the structures and vibrations, from starts that learned potentials proposed, and r²SCAN+rVV10, optB88-vdW and RPBE are single points on those structures. optB88-vdW is close kin to rev-vdW-DF2, so their agreement shows little, and RPBE has no dispersion, so it binds large fragments too weakly. A star marks what is adsorbed. Each fragment is alone in its cell on a clean face, where a film that grows is crowded and rough. Energies are electronic, with no zero-point energy unless they say so. The slab is Mo72N36, with its lowest 72 atoms held, in a cell of 1.08 nm² by 27.5 Å, with a dipole correction. Its k-mesh is 2×2 shifted for structures and 3×3 shifted for energies, which are extrapolated from a Gaussian smearing of 0.2 eV. Each energy had a search for lower electronic states. rev-vdW-DF2's also tested for a magnet, and the other methods have spin only where it found one. Wavenumbers are with the slab held still, so by the reduced mass the stretch of a bond to one of its atoms is too low, by up to about half where that atom is much the lighter. Reactants and products are each at their lowest found, and apart, from runs that aren't among those timed here. Atoms count as bonded within 1.22 times the sum of their covalent radii plus 0.1 Å, and hollows of different stacking aren't told apart.", "search": "The learned potential PET-MAD began 18 scans and 40 guesses with the bonds half made, and refined the lowest, which it also tried at 24 other places. Another learned potential climbed from 32 copies of the lowest tops. DFT tried 2 of the lowest paths, and a lower one may exist. Moves between sites and conformers are taken to be faster than the step. One calculator jumped between all these structures, which is the likely cause of any warning on its trajectory's energy.", "known_errors": ["Against 15 barriers of small molecules on Ru, Rh, Ir and NiAl, derived from measurements (three are those of functionals that match molecular beams, one of them RPBE), the mean absolute error was 0.41 eV (46% of the mean size) in rev-vdW-DF2, 0.50 (55%) in r²SCAN+rVV10, 0.35 (39%) in optB88-vdW and 0.16 (18%) in RPBE. On average rev-vdW-DF2 put the 7 from the gas 0.56 eV (77%) too low, the 5 splittings on the surface 0.29 eV (31%) too low and the 3 recombinations 0.28 eV (22%) too high. In rev-vdW-DF2, 29 differences between them of over 0.2 eV (0.87 on average) were 58% off, and 86% had the right sign. So rev-vdW-DF2 missed our pass mark (0.2 eV and 25%, with differences under 50% off and 85% right in sign). RPBE met it. Trends between faces are barely tested. No measured case had a halogen, a precursor or a large ligand, or was on Mo or a silicide.", "In all 26 whole reactions that were checked against tabulated enthalpies (of metal halides, carbonyls and RuO₄), all four methods put the way from the gaseous precursor to the film too far uphill, by a mean 1.6 to 1.9 eV a molecule (47% to 57% of the mean size). Their spread doesn't show this error, and how it's shared among the steps is unknown.", "A random 162 steps were searched again on PET-MAD alone, about three times as hard and from another seed. In rev-vdW-DF2 its top was over 0.1 eV lower (about 14% of a typical barrier) in 24, and that much higher in 11. Only 10 of the lower ones were converged saddles that lead to the products, and those were at most 0.5 eV lower.", "As a test of the program alone, VASP made r²SCAN+rVV10 single points on the same structures for 1099 steps of smaller fragments without spin. Its barriers differed from our DFT code's by a mean 0.004 eV (0.6% of their mean size), and by at most 0.03."], "outcome": "The top is a saddle that was converged on DFT's forces, with a negative curvature along its mode. DFT relaxations from its two sides gave the structures before and after it. Those could stop at 0.05 eV/Å, so either may be a shelf and no true minimum.", "top_above_the_reactants_eV": {"rev-vdW-DF2": 1.38, "r²SCAN+rVV10": 1.44, "optB88-vdW": 1.41, "RPBE": 1.4, "range": "0.06 eV, 4% of their mean size (0.06 eV without RPBE)"}, "reaction_energy_eV": {"rev-vdW-DF2": 0.33, "r²SCAN+rVV10": 0.34, "optB88-vdW": 0.36, "RPBE": 0.36, "range": "0.03 eV, 9% of their mean size (0.03 eV without RPBE)", "signs": "agree"}, "rates": {"about": "By transition-state theory, at kT/h over the highest in free energy of the top and the two sides, with no tunnelling, diffusion or count of equivalent paths. Where two fragments meet, a constant is per site, and is to be multiplied by both coverages. The adsorbate's atoms vibrate harmonically on a rigid slab, with imaginary modes and those under 50 cm⁻¹ raised to that, which understates the entropy of what is loosely bound.", "°C": [200, 300, 400], "forward": {"rev-vdW-DF2_zero_point_change_to_the_top_eV": -0.18, "rev-vdW-DF2_prefactor_over_the_top_at_300_°C_per_s": "1.1e+13", "log10_rate_constant_per_s": {"rev-vdW-DF2": [0.2, 2.5, 4.1], "r²SCAN+rVV10": [-0.5, 1.9, 3.6], "optB88-vdW": [-0.1, 2.2, 3.9], "RPBE": [0.0, 2.3, 4.0], "range": [0.7, 0.6, 0.5], "range_without_RPBE": [0.7, 0.6, 0.5]}}, "backward": {"rev-vdW-DF2_zero_point_change_to_the_top_eV": -0.01, "rev-vdW-DF2_prefactor_over_the_top_at_300_°C_per_s": "8.8e+12", "log10_rate_constant_per_s": {"rev-vdW-DF2": [1.8, 3.8, 5.2], "r²SCAN+rVV10": [1.4, 3.4, 4.9], "optB88-vdW": [1.8, 3.8, 5.2], "RPBE": [1.9, 3.9, 5.3], "range": [0.5, 0.5, 0.4], "range_without_RPBE": [0.4, 0.4, 0.3]}}}, "in_rev-vdW-DF2": {"apart": {"MoO2(NH)Cl*": "Mo to 4 Mo; Cl to 1 Mo; N to 1 Mo; O to 1 Mo (×2)", "MoO2NCl*": "Mo to 4 Mo; Cl to 1 Mo; N to 1 Mo; O to 1 Mo (×2)", "H*": "H to 4 Mo"}, "along_the_path": {"before": {"eV_against_the_top_on_the_structures_mesh": -1.22, "parting_N3–H4_Å": 1.02, "bonded": "Mo to 4 Mo; Cl to 1 Mo; N to 1 Mo; O to 1 Mo (×2)"}, "top": {"eV_against_the_top_on_the_structures_mesh": 0.0, "parting_N3–H4_Å": 1.45, "bonded": "Mo to 4 Mo; Cl to 1 Mo; N to 1 Mo; H to 1 Mo; O to 1 Mo (×2)"}, "after": {"eV_against_the_top_on_the_structures_mesh": -0.99, "parting_N3–H4_Å": 2.87, "bonded": "Mo to 4 Mo; Cl to 1 Mo; N to 1 Mo; H to 5 Mo; O to 1 Mo (×2)"}}, "at_the_top": {"bonds_to_the_slab_Å": {"Mo1–Mo(s)": [2.68, 2.71, 2.73, 3.1], "Cl2–Mo(s)": [2.45], "N3–Mo(s)": [2.02], "H4–Mo(s)": [1.91], "O5–Mo(s)": [1.89], "O6–Mo(s)": [1.89]}, "own_bonds_Å": {"Mo1–Cl2": 2.65, "Mo1–N3": 1.82, "Mo1–O5": 1.97, "Mo1–O6": 1.98}, "bader_charge_e": -1.96, "bader_charges_e": {"Mo1": 1.54, "Cl2": -0.57, "N3": -0.98, "H4": -0.01, "O5": -0.97, "O6": -0.97}, "work_function_eV": {"clean": 4.15, "with_it": 4.95}, "d_band_centre_of_the_bonded_atoms_when_clean_eV": -0.3, "largest_move_of_a_slab_atom_Å": 0.25, "wavenumbers_cm-1": "1376i 113 121 140 154 218 251 261 271 323 373 393 480 611 628 635 720 1227", "structure_Å": "Mo1 0.00 0.00 1.70; Cl2 -1.86 -1.82 2.18; N3 1.31 1.26 1.77; H4 2.52 1.74 1.13; O5 -1.58 1.17 1.80; O6 1.16 -1.60 1.79; Mo(s) -1.72 -1.68 -0.26; Mo(s) 1.29 1.30 -0.25; Mo(s) -1.65 1.24 -0.09; Mo(s) 1.17 -1.66 -0.09"}}, "doubts": ["Some of these results are doubtful; see the notes after them."], "notes_on_the_results": {"doubts": ["MoO2(NH)Cl* had the program's warning on its electronic state: density in vacuum."]}, "run_times": ["a search for a fragment's poses with the learned potential PET-MAD (114 atoms): 1,569 s on 16 vCPUs (Intel Xeon).", "a search for a step's saddles with the learned potential PET-MAD (114 atoms): 750 s on 16 vCPUs (AMD EPYC).", "rev-vdW-DF2 search for a saddle and its ends in our DFT code, with the learned potential PET-MAD choosing the steps (114 atoms): 953 s on 16 vCPUs (AMD EPYC).", "rev-vdW-DF2 relaxation of a slab in our DFT code (108 atoms): 56 s on 16 vCPUs (AMD EPYC).", "rev-vdW-DF2 single point on a slab in our DFT code, with a search for lower electronic states, 3 runs (108 to 114 atoms): 31 to 1,487 s each on 16 vCPUs (AMD EPYC, Intel Xeon).", "r²SCAN+rVV10 single point on a slab in our DFT code, with a search for lower electronic states, 2 runs (108 to 114 atoms): 227 to 291 s each on 16 vCPUs (AMD EPYC).", "optB88-vdW single point on a slab in our DFT code, with a search for lower electronic states, 2 runs (108 to 114 atoms): 80 to 95 s each on 16 vCPUs (AMD EPYC, Intel Xeon).", "RPBE single point on a slab in our DFT code, with a search for lower electronic states, 2 runs (108 to 114 atoms): 106 to 122 s each on 16 vCPUs (Intel Xeon).", "searches for saddles and their ends with a learned potential, and not DFT (114 atoms): 20 s on one shared H100.", "rev-vdW-DF2 force constants of an adsorbate by finite differences in our DFT code (114 atoms): 687 s on 16 vCPUs (AMD EPYC)."]}